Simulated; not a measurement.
{"formula": "WFe2Pt3", "space_group": "P4/mmm", "property": "electric field gradients and quadrupole couplings", "method": {"name": "r²SCAN", "program": "dft", "known_error": "These runs use the DFT code's usual PAW data, as the ground state did."}, "notes": ["The gradients are for atoms at rest. Vzz is the tensor's principal value of largest size. A site's number counts its element's sites in the structure's order.", "Spin–orbit coupling is left out, which can move the gradients at and beside W and Pt. In our tests it moved some heavy elements' by next to nothing, and Bi's in Bi₂Se₃ by over half.", "The gradients are those of the magnetic state, whose order, uneven filling of the orbitals or slight distortion can give a site a gradient or an asymmetry that the structure's symmetry forbids. Where it makes a site's atoms differ, the largest is given.", "The remaining notes are on the crystal's structure and ground state.", "r²SCAN puts the magnetic metals Cr, Fe and Co too low in energy beside many of their compounds, so one that has been made can seem unstable, most of all where that element is among its competing phases.", "r²SCAN can give a metal moments that are too large, or that the real one lacks, and can choose the wrong order."], "caution": "Some of these results are doubtful; see the notes after them.", "values": {"sites": {"W": {"Vzz_1e21_V_per_m2": 4.08, "asymmetry": 0.0}, "Fe": {"Vzz_1e21_V_per_m2": 4.91, "asymmetry": 0.0}, "Pt1": {"Vzz_1e21_V_per_m2": 13.9, "asymmetry": 0.0, "Vzz_axis": "along c"}, "Pt2": {"Vzz_1e21_V_per_m2": -4.25, "asymmetry": 0.0, "Vzz_axis": "along c"}}}, "structure": {"cell": {"a": 2.734, "c": 11.526}, "sites": [["W", "1a", 0, 0, 0], ["Fe", "2g", 0, 0, 0.3392], ["Pt", "1d", 0.5, 0.5, 0.5], ["Pt", "2h", 0.5, 0.5, 0.1733]], "relaxed_in": "r²SCAN", "starting_structure": "a calculated one from the Alexandria database"}, "ground_state": {"method": "r²SCAN", "program": "dft", "energy_above_hull_meV_per_atom": 17, "magnetic_order": "antiferromagnetic"}, "notes_on_the_results": {"notes": ["At Pt2, a coarser mesh of k-points changes the gradient by 6%.", "By Löwdin's projections in the DFT code, Pt1's d orbitals hold 9.05 electrons, and dxy + dx²−y² − (dxz + dyz)/2 − dz² is −0.04, with z along the axis of Vzz; Pt2's d orbitals hold 8.91 electrons, and dxy + dx²−y² − (dxz + dyz)/2 − dz² is −0.02, with z along the axis of Vzz. These counts move charge from anions to cations, so they compare only between sites with like neighbours, and to about 0.03 electron. A positive imbalance makes Vzz more positive, but uneven p orbitals, which aren't counted, often outweigh it.", "The gradient at Pt1 and Pt2 is what is left of large parts that cancel.", "At W and Fe, a coarser mesh of k-points may change the gradient by up to a quarter, or by 0.04 × 10²¹ V/m² where it is small.", "We haven't compared a gradient at W, Pt1 and Pt2 with measurement, so the known error doesn't cover it."]}, "run_times": {"this_property": ["r²SCAN single point with electric field gradients (12 atoms, 1,156 k-points, spin-polarised): 2.6 min on 16 vCPUs (Intel Xeon).", "r²SCAN single point with electric field gradients on a coarser k-mesh as a check (12 atoms, 676 k-points, spin-polarised): 3.0 min on 4 vCPUs (Intel Xeon).", "r²SCAN single point (12 atoms, 648 k-points, spin-polarised): 34 s on 16 vCPUs (AMD EPYC).", "Together these used 63 vCPU-minutes."]}}